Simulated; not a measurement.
{"formula": "Ra2MnB6O12", "space_group": "R-3", "property": "magnetocrystalline anisotropy and orbital moments", "method": {"name": "r²SCAN with spin–orbit coupling, in the projected form, by second variation", "program": "dft", "known_error": "On insulators with first-row d³ or high-spin d⁵ ions in our tests, it missed the measured anisotropy by up to 0.35 meV per magnetic atom. On eight of those in the DFT code, second variation missed by up to 0.13 meV, which was half of that crystal's measured value, and gave the wrong sign for one with a tiny anisotropy. r²SCAN has no unique form for spins that can tilt. On 60 random magnets with small cells, in the DFT code but with older PAW data and coarser k-meshes, the spin–orbit part in its multicollinear form, which we trust less, differed from the projected form's by a median of 21%, and had the other sign for 6. In the projected form, second variation came within 10% of self-consistent runs for 56 of the 58 of those that had both."}, "notes": ["These values belong to the calculated collinear order, which may well not be the real one, and another order would have others.", "With so heavy an element, second variation can be a third off a self-consistent result.", "The anisotropy is for 0 K, and includes the dipolar energy.", "The remaining notes are on the crystal's structure and ground state.", "Nearly all the compounds of Ra from which the hull is built are copies of like elements' compounds, so a missing competing phase is likelier than usual.", "In our tests on oxides of divalent Mn or Ni, the gap in r²SCAN with a U was mostly too narrow, by up to 1.8 eV.", "r²SCAN+U can choose the wrong magnetic order, or give one to a crystal that really has none."], "caution": "Some of these results are doubtful; see the notes after them.", "structure": {"cell": {"a": 7.223, "c": 17.085}, "sites": [["Ra", "6c", 0, 0, 0.213], ["Mn", "3a", 0, 0, 0], ["B", "18f", 0.0555, 0.2202, 0.588], ["O", "18f", 0.0121, 0.7664, 0.0813], ["O", "18f", 0.0525, 0.2111, 0.4109]], "relaxed_in": "r²SCAN+U (U = 1.7 eV on Mn)", "starting_structure": "a guess, made by putting other elements into another crystal's structure, with its cell estimated from like compounds, by learned potentials and a fit to DFT's volumes"}, "values": {"anisotropy_constant_MJ_per_m3": 0.021, "anisotropy_energy_meV_per_magnetic_atom": 0.034, "easy_axis": "c", "direction_is_clear_of_the_known_error": false, "spin_magnetisation_T": 0.23}, "ground_state": {"method": "r²SCAN+U", "program": "dft", "energy_above_hull_meV_per_atom": 0, "magnetic_order": "ferromagnetic", "kind_of_order_is_decided_in_this_method": false}, "notes_on_the_results": {"notes": ["Spin–orbit coupling is added to the collinear state by second variation. In r²SCAN the spin moments within atomic spheres are Mn 4.31 μB. This calculation leaves out the U, so its moments and gap differ from the ground state's. Without spin–orbit coupling, and on a rough k-mesh, the gap is about 3.4 eV.", "The easy axis comes out as c. Spins at right angles to it, along a, cost 0.0343 meV per magnetic atom more, so K = 0.0214 MJ/m³. K is less than semilocal functionals usually miss by in an insulator, so which direction is easier isn't settled.", "In meV per magnetic atom, the energy along a less that along c is made of +0.0309 from spin–orbit coupling in second variation and +0.0034 from the dipolar fields between the atoms (without a sample's shape). Half the change in each element's spin–orbit energy is Ra +0.0113, Mn +0.0197, B −0.0001, O −0.0002. That splits what two elements cause together equally between them, and would add up to the first part if second order were exact.", "Orbital moments projected on orthogonalised (Löwdin) atomic orbitals are all under 0.002 μB.", "The anisotropy field 2|K|/M would be 0.237 T and the hardness 0.72, but no field, magnetic hardness or energy product is given as a value, since K's sign isn't settled.", "The dipolar part is summed over the spin density of the run without spin–orbit coupling. It leaves out each atom's field on itself, taking an atom to be all the points that lie nearest to it. With touching spheres as the atoms, it would be −0.0019 meV per magnetic atom, in place of +0.0034.", "In its projected form, r²SCAN sees the spin density only along the direction that is being tested, so a tilt of the spins away from that direction has no exchange field.", "The finest k-mesh has 400 points, with a smearing of 0.05 eV. The directions are compared by their free energies at that smearing. The PAW data and the cutoff, of 594 eV, are the defaults of the DFT code.", "The remaining notes are on the crystal's structure and ground state.", "The magnetic order is undecided, since the lowest states are too close to rank with confidence. The spins lie 7.1 Å or more apart and hardly couple, so they would be paramagnetic at all but the lowest temperatures.", "The gap depends on the order: in r²SCAN+U and on the same k-points, another state, with opposed spins and no net moment, has a gap that is 0.11 eV wider."]}, "run_times": {"this_property": ["r²SCAN single point (21 atoms, 50 k-points, spin-polarised): 18 s on 4 vCPUs (Intel Xeon).", "NumPy and SciPy, dipolar sum over the spin density: 22 s on 4 vCPUs (Intel Xeon).", "r²SCAN single point with force-theorem magnetic anisotropy, continued from the converged state, 2 runs (21 atoms, 50 k-points, spin-polarised): 58 s and 2.7 min (400-point k-mesh for the non-self-consistent bands) on 4 vCPUs (Intel Xeon).", "Together these used 17 vCPU-minutes."]}}